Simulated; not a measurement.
{"material": "amorphous Lu₀.₈Al₀.₂O₁.₅ on GaN", "family": "amorphous insulators on GaN and silicon carbide", "design": {"channel": "GaN", "host": "Lu", "guest": "Al", "share": 0.2, "nitrogen": 0}, "what": "one periodic stack of amorphous Lu₀.₈Al₀.₂O₁.₅ and GaN(0001), with two interfaces", "formula": "Al9Ga120Lu35H18N120O75", "method": "Quenched from the melt with the learned potential PET-MAD, and partly relaxed in r²SCAN with the channel's inner planes held. The barriers use this stack's line-up, HSE06 edges for the channel, and dielectric-dependent PBE0 edges for the vibrating glass. The channel is two mirrored halves, whose backs are capped with hydrogen and face each other across a gap.", "check_against_measurements": {"summary": "Barriers for holes were compared with 18 photoemission values from three groups, mostly of simple oxides on GaN. A change of insulator within one group's values was 0.63 eV off, against 1.03 eV for predicting no change, but among the metal oxides alone it was hardly better than predicting no change. Barriers for electrons failed the same check (1.6 eV off, no better than no change), and oxynitrides, the interface's own dipole and the other properties are unchecked.", "properties": {"barrier for holes": {"bar": "missed, with an error in a change of 0.63 eV, where 0.5 was allowed and predicting no change gives 1.03", "least_change_taken_as_resolved": "0.65 eV"}}, "failed": {"barrier for electrons": "an error in a change of 1.63 eV, against a bar of 0.50 and 1.60 for predicting no change"}}, "known_limit": "Against 12 measured cases on GaN and SiC, ten of this method's conduction edges were within about 0.8 eV, as often high as low. MgO's was about 3 eV too low, and that of an oxide of Al and Ti 1.5 eV too high. So a change in the barrier for electrons between insulators was no better than predicting none.", "caveats": ["By our own rule, a cell is partly crystallised if its cations' strongest Bragg peak is over half a perfect crystal's. Glassy ones have 0.15 to 0.4 of it, and some lie between.", "The hybrid's gaps of these glasses can miss those of real films by about 2 eV either way. Silica's is 9.9 eV against a measured 8.9 (Afanas'ev and Stesmans, 2000), and MgO's barriers on GaN are 2.3 eV for holes and 0.1 for electrons, against a measured 1.2 and 2.8 (Supardan and colleagues, 2019)."], "quench_ps": 13.8, "partly_crystallised": false, "strongest_bragg_peak_of_the_cations": 0.201, "barriers_ev": {"electrons": 0.944, "holes": 1.632}, "r2scan_gap_at_one_k_point_ev": 2.155, "largest_force_left_ev_angstrom": 0.158, "structure_from_learned_potential": {"lattice_angstrom": [[9.567, 5.524, 0.0], [-9.567, 5.524, 0.0], [0.0, 0.0, 45.266]], "sites_fractional": [["Ga", 0.9893, 0.5015, 0.6201], ["Ga", 0.1602, 0.8373, 0.6204], ["Ga", 0.9929, 0.0046, 0.6189], ["Ga", 0.1545, 0.3346, 0.6236], ["Ga", 0.323, 0.6619, 0.6206], ["Ga", 0.3251, 0.1651, 0.6187], ["Ga", 0.4871, 0.4977, 0.6189], ["Ga", 0.6529, 0.8291, 0.6182], ["Ga", 0.4937, 0.0017, 0.6169], ["Ga", 0.658, 0.3348, 0.6194], ["Ga", 0.8273, 0.6738, 0.6179], ["Ga", 0.8227, 0.1687, 0.621], ["N", 0.1595, 0.6684, 0.6067], ["N", 0.326, 1.0, 0.6044], ["N", 0.1588, 0.1713, 0.6065], ["N", 0.3195, 0.4969, 0.6059], ["N", 0.4881, 0.8294, 0.6053], ["N", 0.4926, 0.3333, 0.6053], ["N", 0.6563, 0.6636, 0.6047], ["N", 0.8228, 0.0002, 0.6062], ["N", 0.6604, 0.1706, 0.605], ["N", 0.8237, 0.5032, 0.6059], ["N", 0.9959, 0.8388, 0.6053], ["N", 0.9903, 0.3342, 0.6064], ["Ga", 0.1661, 0.667, 0.5631], ["Ga", 0.332, 0.9998, 0.5619], ["Ga", 0.1657, 0.1682, 0.5629], ["Ga", 0.3306, 0.4992, 0.5628], ["Ga", 0.498, 0.8321, 0.5621], ["Ga", 0.4994, 0.3334, 0.5623], ["Ga", 0.6652, 0.6658, 0.5619], ["Ga", 0.832, 0.0005, 0.5626], ["Ga", 0.6669, 0.1677, 0.5621], ["Ga", 0.8323, 0.5001, 0.5625], ["Ga", 0.0003, 0.8344, 0.5622], ["Ga", 0.9994, 0.3334, 0.5633], ["N", 0.0, 0.5, 0.5483], ["N", 0.1667, 0.8333, 0.5483], ["N", 0.0, 0.0, 0.5483], ["N", 0.1667, 0.3333, 0.5483], ["N", 0.3333, 0.6667, 0.5483], ["N", 0.3333, 0.1667, 0.5483], ["N", 0.5, 0.5, 0.5483], ["N", 0.6667, 0.8333, 0.5483], ["N", 0.5, 0.0, 0.5483], ["N", 0.6667, 0.3333, 0.5483], ["N", 0.8333, 0.6667, 0.5483], ["N", 0.8333, 0.1667, 0.5483], ["Ga", 0.0, 0.5, 0.5051], ["Ga", 0.1667, 0.8333, 0.5051], ["Ga", 0.0, 0.0, 0.5051], ["Ga", 0.1667, 0.3333, 0.5051], ["Ga", 0.3333, 0.6667, 0.5051], ["Ga", 0.3333, 0.1667, 0.5051], ["Ga", 0.5, 0.5, 0.5051], ["Ga", 0.6667, 0.8333, 0.5051], ["Ga", 0.5, 0.0, 0.5051], ["Ga", 0.6667, 0.3333, 0.5051], ["Ga", 0.8333, 0.6667, 0.5051], ["Ga", 0.8333, 0.1667, 0.5051], ["N", 0.1667, 0.6667, 0.4909], ["N", 0.3333, 1.0, 0.4909], ["N", 0.1667, 0.1667, 0.4909], ["N", 0.3333, 0.5, 0.4909], ["N", 0.5, 0.8333, 0.4909], ["N", 0.5, 0.3333, 0.4909], ["N", 0.6667, 0.6667, 0.4909], ["N", 0.8333, 1.0, 0.4909], ["N", 0.6667, 0.1667, 0.4909], ["N", 0.8333, 0.5, 0.4909], ["N", 0.0, 0.8333, 0.4909], ["N", 1.0, 0.3333, 0.4909], ["Ga", 0.1667, 0.6667, 0.4477], ["Ga", 0.3333, 1.0, 0.4477], ["Ga", 0.1667, 0.1667, 0.4477], ["Ga", 0.3333, 0.5, 0.4477], ["Ga", 0.5, 0.8333, 0.4477], ["Ga", 0.5, 0.3333, 0.4477], ["Ga", 0.6667, 0.6667, 0.4477], ["Ga", 0.8333, 1.0, 0.4477], ["Ga", 0.6667, 0.1667, 0.4477], ["Ga", 0.8333, 0.5, 0.4477], ["Ga", 0.0, 0.8333, 0.4477], ["Ga", 1.0, 0.3333, 0.4477], ["N", 0.0, 0.5, 0.4336], ["N", 0.1667, 0.8333, 0.4336], ["N", 0.0, 0.0, 0.4336], ["N", 0.1667, 0.3333, 0.4336], ["N", 0.3333, 0.6667, 0.4336], ["N", 0.3333, 0.1667, 0.4336], ["N", 0.5, 0.5, 0.4336], ["N", 0.6667, 0.8333, 0.4336], ["N", 0.5, 0.0, 0.4336], ["N", 0.6667, 0.3333, 0.4336], ["N", 0.8333, 0.6667, 0.4336], ["N", 0.8333, 0.1667, 0.4336], ["Ga", 0.0, 0.5, 0.3903], ["Ga", 0.1667, 0.8333, 0.3903], ["Ga", 0.0, 0.0, 0.3903], ["Ga", 0.1667, 0.3333, 0.3903], ["Ga", 0.3333, 0.6667, 0.3903], ["Ga", 0.3333, 0.1667, 0.3903], ["Ga", 0.5, 0.5, 0.3903], ["Ga", 0.6667, 0.8333, 0.3903], ["Ga", 0.5, 0.0, 0.3903], ["Ga", 0.6667, 0.3333, 0.3903], ["Ga", 0.8333, 0.6667, 0.3903], ["Ga", 0.8333, 0.1667, 0.3903], ["N", 0.1667, 0.6667, 0.3762], ["N", 0.3333, 1.0, 0.3762], ["N", 0.1667, 0.1667, 0.3762], ["N", 0.3333, 0.5, 0.3762], ["N", 0.5, 0.8333, 0.3762], ["N", 0.5, 0.3333, 0.3762], ["N", 0.6667, 0.6667, 0.3762], ["N", 0.8333, 1.0, 0.3762], ["N", 0.6667, 0.1667, 0.3762], ["N", 0.8333, 0.5, 0.3762], ["N", 0.0, 0.8333, 0.3762], ["N", 1.0, 0.3333, 0.3762], ["H", 0.3333, 1.0, 0.3537], ["H", 0.1667, 0.1667, 0.3537], ["H", 0.3333, 0.5, 0.3537], ["H", 0.5, 0.8333, 0.3537], ["H", 0.6667, 0.6667, 0.3537], ["H", 0.6667, 0.1667, 0.3537], ["H", 0.8333, 0.5, 0.3537], ["H", 0.0, 0.8333, 0.3537], ["H", 1.0, 0.3333, 0.3537], ["Ga", 0.0034, 0.5036, 0.9987], ["Ga", 0.1706, 0.8358, 0.002], ["Ga", 0.0004, 0.0031, 0.0009], ["Ga", 0.1681, 0.338, 0.0008], ["Ga", 0.3379, 0.6745, 0.9994], ["Ga", 0.3316, 0.1701, 0.0005], ["Ga", 0.5009, 0.5039, 0.9983], ["Ga", 0.668, 0.8379, 0.0003], ["Ga", 0.5037, 0.0058, 0.0023], ["Ga", 0.666, 0.3347, 0.0], ["Ga", 0.8332, 0.6681, 0.9995], ["Ga", 0.8359, 0.1717, 0.9983], ["N", 0.1681, 0.6675, 0.0145], ["N", 0.3357, 0.006, 0.0147], ["N", 0.1661, 0.1704, 0.015], ["N", 0.3357, 0.5054, 0.0134], ["N", 0.5021, 0.8366, 0.015], ["N", 0.4995, 0.3369, 0.0139], ["N", 0.668, 0.6701, 0.0135], ["N", 0.8346, 0.0037, 0.0141], ["N", 0.6705, 0.1724, 0.0148], ["N", 0.8359, 0.503, 0.0132], ["N", 0.0002, 0.8347, 0.0139], ["N", 0.0006, 0.3368, 0.0136], ["Ga", 0.1668, 0.6659, 0.0574], ["Ga", 0.3339, 0.0012, 0.0578], ["Ga", 0.1667, 0.1672, 0.0577], ["Ga", 0.3342, 0.501, 0.0569], ["Ga", 0.5001, 0.8331, 0.0577], ["Ga", 0.5001, 0.3341, 0.057], ["Ga", 0.6667, 0.6669, 0.0569], ["Ga", 0.8334, 0.0008, 0.0572], ["Ga", 0.668, 0.1679, 0.0574], ["Ga", 0.8341, 0.5004, 0.0568], ["Ga", 0.9996, 0.8333, 0.0573], ["Ga", 0.9996, 0.3335, 0.0569], ["N", 0.0, 0.5, 0.0715], ["N", 0.1667, 0.8333, 0.0715], ["N", 0.0, 0.0, 0.0715], ["N", 0.1667, 0.3333, 0.0715], ["N", 0.3333, 0.6667, 0.0715], ["N", 0.3333, 0.1667, 0.0715], ["N", 0.5, 0.5, 0.0715], ["N", 0.6667, 0.8333, 0.0715], ["N", 0.5, 0.0, 0.0715], ["N", 0.6667, 0.3333, 0.0715], ["N", 0.8333, 0.6667, 0.0715], ["N", 0.8333, 0.1667, 0.0715], ["Ga", 0.0, 0.5, 0.1148], ["Ga", 0.1667, 0.8333, 0.1148], ["Ga", 0.0, 0.0, 0.1148], ["Ga", 0.1667, 0.3333, 0.1148], ["Ga", 0.3333, 0.6667, 0.1148], ["Ga", 0.3333, 0.1667, 0.1148], ["Ga", 0.5, 0.5, 0.1148], ["Ga", 0.6667, 0.8333, 0.1148], ["Ga", 0.5, 0.0, 0.1148], ["Ga", 0.6667, 0.3333, 0.1148], ["Ga", 0.8333, 0.6667, 0.1148], ["Ga", 0.8333, 0.1667, 0.1148], ["N", 0.1667, 0.6667, 0.1289], ["N", 0.3333, 1.0, 0.1289], ["N", 0.1667, 0.1667, 0.1289], ["N", 0.3333, 0.5, 0.1289], ["N", 0.5, 0.8333, 0.1289], ["N", 0.5, 0.3333, 0.1289], ["N", 0.6667, 0.6667, 0.1289], ["N", 0.8333, 1.0, 0.1289], ["N", 0.6667, 0.1667, 0.1289], ["N", 0.8333, 0.5, 0.1289], ["N", 0.0, 0.8333, 0.1289], ["N", 1.0, 0.3333, 0.1289], ["Ga", 0.1667, 0.6667, 0.1721], ["Ga", 0.3333, 1.0, 0.1721], ["Ga", 0.1667, 0.1667, 0.1721], ["Ga", 0.3333, 0.5, 0.1721], ["Ga", 0.5, 0.8333, 0.1721], ["Ga", 0.5, 0.3333, 0.1721], ["Ga", 0.6667, 0.6667, 0.1721], ["Ga", 0.8333, 1.0, 0.1721], ["Ga", 0.6667, 0.1667, 0.1721], ["Ga", 0.8333, 0.5, 0.1721], ["Ga", 0.0, 0.8333, 0.1721], ["Ga", 1.0, 0.3333, 0.1721], ["N", 0.0, 0.5, 0.1863], ["N", 0.1667, 0.8333, 0.1863], ["N", 0.0, 0.0, 0.1863], ["N", 0.1667, 0.3333, 0.1863], ["N", 0.3333, 0.6667, 0.1863], ["N", 0.3333, 0.1667, 0.1863], ["N", 0.5, 0.5, 0.1863], ["N", 0.6667, 0.8333, 0.1863], ["N", 0.5, 0.0, 0.1863], ["N", 0.6667, 0.3333, 0.1863], ["N", 0.8333, 0.6667, 0.1863], ["N", 0.8333, 0.1667, 0.1863], ["Ga", 0.0, 0.5, 0.2295], ["Ga", 0.1667, 0.8333, 0.2295], ["Ga", 0.0, 0.0, 0.2295], ["Ga", 0.1667, 0.3333, 0.2295], ["Ga", 0.3333, 0.6667, 0.2295], ["Ga", 0.3333, 0.1667, 0.2295], ["Ga", 0.5, 0.5, 0.2295], ["Ga", 0.6667, 0.8333, 0.2295], ["Ga", 0.5, 0.0, 0.2295], ["Ga", 0.6667, 0.3333, 0.2295], ["Ga", 0.8333, 0.6667, 0.2295], ["Ga", 0.8333, 0.1667, 0.2295], ["N", 0.1667, 0.6667, 0.2436], ["N", 0.3333, 1.0, 0.2436], ["N", 0.1667, 0.1667, 0.2436], ["N", 0.3333, 0.5, 0.2436], ["N", 0.5, 0.8333, 0.2436], ["N", 0.5, 0.3333, 0.2436], ["N", 0.6667, 0.6667, 0.2436], ["N", 0.8333, 1.0, 0.2436], ["N", 0.6667, 0.1667, 0.2436], ["N", 0.8333, 0.5, 0.2436], ["N", 0.0, 0.8333, 0.2436], ["N", 1.0, 0.3333, 0.2436], ["H", 0.3333, 1.0, 0.2662], ["H", 0.1667, 0.1667, 0.2662], ["H", 0.3333, 0.5, 0.2662], ["H", 0.5, 0.8333, 0.2662], ["H", 0.6667, 0.6667, 0.2662], ["H", 0.6667, 0.1667, 0.2662], ["H", 0.8333, 0.5, 0.2662], ["H", 0.0, 0.8333, 0.2662], ["H", 1.0, 0.3333, 0.2662], ["O", 0.4034, 0.7592, 0.772], ["Lu", 0.2839, 0.6135, 0.8547], ["Lu", 0.6365, 0.9101, 0.8636], ["O", 0.6457, 0.7999, 0.6586], ["O", 0.7909, 0.8992, 0.7069], ["O", 0.5825, 0.6011, 0.7906], ["O", 0.9222, 0.5144, 0.7176], ["O", 0.1384, 0.4056, 0.8911], ["O", 0.6746, 0.5162, 0.9066], ["O", 0.6199, 0.5417, 0.7048], ["O", 0.7322, 0.4147, 0.7847], ["Lu", 0.3358, 0.8692, 0.8072], ["O", 0.1414, 0.1633, 0.9073], ["Lu", 0.9154, 0.9057, 0.7469], ["O", 0.2072, 0.6064, 0.811], ["O", 0.8646, 0.8457, 0.9085], ["O", 0.5671, 0.0897, 0.8581], ["O", 0.32, 0.1595, 0.6588], ["O", 0.5124, 0.515, 0.9577], ["Lu", 0.1864, 0.5131, 0.9352], ["Lu", 0.1116, 0.5061, 0.69], ["O", 0.0077, 0.9996, 0.7913], ["O", 0.1859, 0.842, 0.9617], ["O", 0.1159, 0.3328, 0.6641], ["Al", 0.6181, 0.1473, 0.8958], ["Lu", 0.2206, 0.5313, 0.768], ["O", 0.972, 0.0013, 0.6611], ["Lu", 0.8311, 0.6849, 0.8761], ["O", 0.7735, 0.3086, 0.8998], ["Lu", 0.0433, 0.7028, 0.7473], ["O", 0.8366, 0.6723, 0.9576], ["O", 0.5187, 0.0012, 0.9619], ["O", 0.3364, 0.6887, 0.9586], ["Lu", 0.2112, 0.2756, 0.742], ["O", 0.7408, 0.5264, 0.8426], ["O", 0.8373, 0.7095, 0.659], ["Al", 0.6817, 0.9448, 0.7269], ["Lu", 0.3482, 0.871, 0.934], ["O", 0.8191, 0.1564, 0.9583], ["O", 0.2234, 0.6891, 0.7216], ["O", 0.6482, 0.3387, 0.6623], ["O", 0.385, 0.3764, 0.8989], ["O", 0.157, 0.3196, 0.786], ["O", 0.7486, 0.9405, 0.8234], ["Al", 0.0636, 0.9099, 0.8156], ["O", 0.2627, 0.6923, 0.9015], ["O", 0.4621, 0.273, 0.842], ["O", 0.0489, 0.0951, 0.7215], ["O", 0.0406, 0.8475, 0.7183], ["Lu", 0.8051, 0.5355, 0.6842], ["O", 0.6153, 0.9927, 0.9093], ["Al", 0.8129, 0.8465, 0.672], ["O", 0.2433, 0.028, 0.821], ["Lu", 0.8306, 0.4793, 0.9332], ["Lu", 0.3427, 0.0493, 0.8666], ["O", 0.4485, 0.4779, 0.6587], ["O", 0.3324, 0.4433, 0.8472], ["O", 0.499, 0.9996, 0.6573], ["Lu", 0.4207, 0.124, 0.7522], ["O", 0.313, 0.1859, 0.9597], ["O", 0.4667, 0.1453, 0.907], ["Lu", 0.4924, 0.6384, 0.6904], ["Lu", 0.5886, 0.7946, 0.795], ["Lu", 0.9344, 0.1294, 0.817], ["O", 0.8569, 0.1069, 0.8685], ["Lu", 0.9343, 0.3301, 0.8726], ["O", 0.4251, 0.9922, 0.7167], ["O", 0.1664, 0.3325, 0.9592], ["O", 0.1185, 0.1881, 0.8487], ["O", 0.1744, 0.859, 0.6611], ["O", 0.6218, 0.705, 0.878], ["O", 0.6136, 0.2946, 0.726], ["O", 0.3161, 0.6524, 0.6635], ["O", 0.7304, 0.9216, 0.7617], ["O", 0.5152, 0.0848, 0.7918], ["Lu", 0.488, 0.3271, 0.9336], ["O", 0.4663, 0.7921, 0.8339], ["Lu", 0.1539, 0.0177, 0.6893], ["Lu", 0.9515, 0.1717, 0.692], ["O", 0.9663, 0.8654, 0.8491], ["Lu", 0.2893, 0.2618, 0.8147], ["Al", 0.2245, 0.3144, 0.88], ["O", 0.1977, 0.9051, 0.9016], ["Lu", 0.0264, 0.8431, 0.9365], ["O", 0.8225, 0.6792, 0.7547], ["Al", 0.3714, 0.8332, 0.7403], ["Lu", 0.9782, 0.02, 0.8807], ["Lu", 0.7771, 0.6182, 0.7996], ["Al", 0.1576, 0.1781, 0.9462], ["O", 0.9694, 0.5149, 0.6601], ["O", 0.2629, 0.8859, 0.7627], ["O", 0.0111, 0.5023, 0.957], ["Lu", 0.6304, 0.2512, 0.8214], ["O", 0.3753, 0.4929, 0.7325], ["Lu", 0.3354, 0.8436, 0.6805], ["O", 0.2522, 0.8268, 0.8523], ["O", 0.8727, 0.3018, 0.8253], ["O", 0.0601, 0.3512, 0.7239], ["Lu", 0.4637, 0.3283, 0.6847], ["Al", 0.1392, 0.7315, 0.8835], ["Lu", 0.5314, 0.4769, 0.8652], ["O", 0.0131, 0.7371, 0.801], ["O", 0.0524, 0.5601, 0.8607], ["Lu", 0.5652, 0.4808, 0.7503], ["O", 0.0265, 0.016, 0.96], ["O", 0.7551, 0.13, 0.7215], ["Lu", 0.9923, 0.5314, 0.8153], ["O", 0.9753, 0.6624, 0.9039], ["O", 0.5094, 0.8229, 0.7161], ["O", 0.3188, 0.1885, 0.7171], ["O", 0.6678, 0.8521, 0.9587], ["O", 0.7998, 0.168, 0.6615], ["Al", 0.6714, 0.0078, 0.947], ["Lu", 0.6282, 0.1533, 0.6874], ["Lu", 0.8261, 0.3473, 0.747], ["O", 0.6598, 0.3442, 0.9596], ["O", 0.0161, 0.5045, 0.7694], ["O", 0.3925, 0.289, 0.772], ["Lu", 0.663, 0.6874, 0.932]]}, "structure_after_r2scan": {"lattice_angstrom": [[9.567, 5.524, 0.0], [-9.567, 5.524, 0.0], [0.0, 0.0, 45.266]], "sites_fractional": [["Ga", 0.9971, 0.5015, 0.6205], ["Ga", 0.1673, 0.8372, 0.6202], ["Ga", 0.9994, 0.0039, 0.6188], ["Ga", 0.1617, 0.3356, 0.6226], ["Ga", 0.3315, 0.6639, 0.6211], ["Ga", 0.3309, 0.1664, 0.6181], ["Ga", 0.4939, 0.499, 0.6194], ["Ga", 0.6614, 0.8307, 0.6195], ["Ga", 0.5001, 0.0031, 0.6178], ["Ga", 0.6656, 0.3346, 0.62], ["Ga", 0.8334, 0.6718, 0.619], ["Ga", 0.83, 0.1683, 0.6207], ["N", 0.1666, 0.6685, 0.6067], ["N", 0.3326, 0.0011, 0.6044], ["N", 0.1639, 0.1709, 0.6061], ["N", 0.3272, 0.4987, 0.6059], ["N", 0.4965, 0.8314, 0.6059], ["N", 0.5, 0.3349, 0.6056], ["N", 0.6635, 0.665, 0.6054], ["N", 0.8295, 0.9998, 0.6062], ["N", 0.6667, 0.1707, 0.6052], ["N", 0.8308, 0.503, 0.6063], ["N", 0.0011, 0.8374, 0.6055], ["N", 0.9964, 0.3345, 0.6061], ["Ga", 0.167, 0.6669, 0.5632], ["Ga", 0.333, 0.9999, 0.562], ["Ga", 0.1662, 0.1681, 0.5627], ["Ga", 0.3317, 0.4995, 0.5628], ["Ga", 0.4991, 0.8323, 0.5626], ["Ga", 0.5006, 0.3338, 0.5625], ["Ga", 0.6661, 0.6662, 0.5624], ["Ga", 0.8327, 0.0002, 0.5628], ["Ga", 0.6673, 0.1677, 0.5623], ["Ga", 0.8331, 0.5002, 0.5628], ["Ga", 0.0007, 0.8341, 0.5624], ["Ga", 0.9999, 0.3335, 0.5632], ["N", 0.0, 0.5, 0.5483], ["N", 0.1667, 0.8333, 0.5483], ["N", 0.0, 0.0, 0.5483], ["N", 0.1667, 0.3333, 0.5483], ["N", 0.3333, 0.6667, 0.5483], ["N", 0.3333, 0.1667, 0.5483], ["N", 0.5, 0.5, 0.5483], ["N", 0.6667, 0.8333, 0.5483], ["N", 0.5, 0.0, 0.5483], ["N", 0.6667, 0.3333, 0.5483], ["N", 0.8333, 0.6667, 0.5483], ["N", 0.8333, 0.1667, 0.5483], ["Ga", 0.0, 0.5, 0.5051], ["Ga", 0.1667, 0.8333, 0.5051], ["Ga", 0.0, 0.0, 0.5051], ["Ga", 0.1667, 0.3333, 0.5051], ["Ga", 0.3333, 0.6667, 0.5051], ["Ga", 0.3333, 0.1667, 0.5051], ["Ga", 0.5, 0.5, 0.5051], ["Ga", 0.6667, 0.8333, 0.5051], ["Ga", 0.5, 0.0, 0.5051], ["Ga", 0.6667, 0.3333, 0.5051], ["Ga", 0.8333, 0.6667, 0.5051], ["Ga", 0.8333, 0.1667, 0.5051], ["N", 0.1667, 0.6667, 0.4909], ["N", 0.3333, 1.0, 0.4909], ["N", 0.1667, 0.1667, 0.4909], ["N", 0.3333, 0.5, 0.4909], ["N", 0.5, 0.8333, 0.4909], ["N", 0.5, 0.3333, 0.4909], ["N", 0.6667, 0.6667, 0.4909], ["N", 0.8333, 1.0, 0.4909], ["N", 0.6667, 0.1667, 0.4909], ["N", 0.8333, 0.5, 0.4909], ["N", 0.0, 0.8333, 0.4909], ["N", 1.0, 0.3333, 0.4909], ["Ga", 0.1667, 0.6667, 0.4477], ["Ga", 0.3333, 1.0, 0.4477], ["Ga", 0.1667, 0.1667, 0.4477], ["Ga", 0.3333, 0.5, 0.4477], ["Ga", 0.5, 0.8333, 0.4477], ["Ga", 0.5, 0.3333, 0.4477], ["Ga", 0.6667, 0.6667, 0.4477], ["Ga", 0.8333, 1.0, 0.4477], ["Ga", 0.6667, 0.1667, 0.4477], ["Ga", 0.8333, 0.5, 0.4477], ["Ga", 0.0, 0.8333, 0.4477], ["Ga", 1.0, 0.3333, 0.4477], ["N", 0.0, 0.5, 0.4336], ["N", 0.1667, 0.8333, 0.4336], ["N", 0.0, 0.0, 0.4336], ["N", 0.1667, 0.3333, 0.4336], ["N", 0.3333, 0.6667, 0.4336], ["N", 0.3333, 0.1667, 0.4336], ["N", 0.5, 0.5, 0.4336], ["N", 0.6667, 0.8333, 0.4336], ["N", 0.5, 0.0, 0.4336], ["N", 0.6667, 0.3333, 0.4336], ["N", 0.8333, 0.6667, 0.4336], ["N", 0.8333, 0.1667, 0.4336], ["Ga", 0.0, 0.5, 0.3903], ["Ga", 0.1667, 0.8333, 0.3903], ["Ga", 0.0, 0.0, 0.3903], ["Ga", 0.1667, 0.3333, 0.3903], ["Ga", 0.3333, 0.6667, 0.3903], ["Ga", 0.3333, 0.1667, 0.3903], ["Ga", 0.5, 0.5, 0.3903], ["Ga", 0.6667, 0.8333, 0.3903], ["Ga", 0.5, 0.0, 0.3903], ["Ga", 0.6667, 0.3333, 0.3903], ["Ga", 0.8333, 0.6667, 0.3903], ["Ga", 0.8333, 0.1667, 0.3903], ["N", 0.1667, 0.6667, 0.3762], ["N", 0.3333, 1.0, 0.3762], ["N", 0.1667, 0.1667, 0.3762], ["N", 0.3333, 0.5, 0.3762], ["N", 0.5, 0.8333, 0.3762], ["N", 0.5, 0.3333, 0.3762], ["N", 0.6667, 0.6667, 0.3762], ["N", 0.8333, 1.0, 0.3762], ["N", 0.6667, 0.1667, 0.3762], ["N", 0.8333, 0.5, 0.3762], ["N", 0.0, 0.8333, 0.3762], ["N", 1.0, 0.3333, 0.3762], ["H", 0.3333, 1.0, 0.3537], ["H", 0.1667, 0.1667, 0.3537], ["H", 0.3333, 0.5, 0.3537], ["H", 0.5, 0.8333, 0.3537], ["H", 0.6667, 0.6667, 0.3537], ["H", 0.6667, 0.1667, 0.3537], ["H", 0.8333, 0.5, 0.3537], ["H", 0.0, 0.8333, 0.3537], ["H", 1.0, 0.3333, 0.3537], ["Ga", 0.0059, 0.4986, 0.0001], ["Ga", 0.1723, 0.8329, 0.0013], ["Ga", 0.0006, 0.9981, 0.0001], ["Ga", 0.1681, 0.3312, 0.9996], ["Ga", 0.3381, 0.6694, 0.9997], ["Ga", 0.3313, 0.1653, 0.9999], ["Ga", 0.5027, 0.4997, 0.997], ["Ga", 0.6692, 0.8307, 0.0001], ["Ga", 0.5054, 0.0009, 0.0027], ["Ga", 0.6672, 0.3302, 0.0006], ["Ga", 0.8358, 0.6647, 0.9987], ["Ga", 0.8364, 0.1666, 0.9989], ["N", 0.17, 0.6654, 0.0147], ["N", 0.3375, 0.0027, 0.0145], ["N", 0.1664, 0.1654, 0.0145], ["N", 0.3362, 0.4994, 0.0127], ["N", 0.5037, 0.8312, 0.0151], ["N", 0.4995, 0.3328, 0.0134], ["N", 0.6692, 0.6641, 0.0131], ["N", 0.8352, 0.998, 0.0141], ["N", 0.6716, 0.1682, 0.0152], ["N", 0.8375, 0.4996, 0.0133], ["N", 0.002, 0.8313, 0.0136], ["N", 0.0027, 0.3312, 0.014], ["Ga", 0.1671, 0.6662, 0.0574], ["Ga", 0.334, 0.001, 0.0576], ["Ga", 0.1665, 0.1667, 0.0574], ["Ga", 0.3341, 0.4999, 0.0564], ["Ga", 0.5004, 0.8324, 0.0577], ["Ga", 0.4997, 0.3337, 0.0567], ["Ga", 0.6668, 0.6661, 0.0566], ["Ga", 0.8335, 1.0, 0.057], ["Ga", 0.668, 0.1674, 0.0576], ["Ga", 0.8342, 0.5004, 0.0568], ["Ga", 0.9997, 0.8329, 0.057], ["Ga", 0.0001, 0.3326, 0.057], ["N", 0.0, 0.5, 0.0715], ["N", 0.1667, 0.8333, 0.0715], ["N", 0.0, 0.0, 0.0715], ["N", 0.1667, 0.3333, 0.0715], ["N", 0.3333, 0.6667, 0.0715], ["N", 0.3333, 0.1667, 0.0715], ["N", 0.5, 0.5, 0.0715], ["N", 0.6667, 0.8333, 0.0715], ["N", 0.5, 0.0, 0.0715], ["N", 0.6667, 0.3333, 0.0715], ["N", 0.8333, 0.6667, 0.0715], ["N", 0.8333, 0.1667, 0.0715], ["Ga", 0.0, 0.5, 0.1148], ["Ga", 0.1667, 0.8333, 0.1148], ["Ga", 0.0, 0.0, 0.1148], ["Ga", 0.1667, 0.3333, 0.1148], ["Ga", 0.3333, 0.6667, 0.1148], ["Ga", 0.3333, 0.1667, 0.1148], ["Ga", 0.5, 0.5, 0.1148], ["Ga", 0.6667, 0.8333, 0.1148], ["Ga", 0.5, 0.0, 0.1148], ["Ga", 0.6667, 0.3333, 0.1148], ["Ga", 0.8333, 0.6667, 0.1148], ["Ga", 0.8333, 0.1667, 0.1148], ["N", 0.1667, 0.6667, 0.1289], ["N", 0.3333, 1.0, 0.1289], ["N", 0.1667, 0.1667, 0.1289], ["N", 0.3333, 0.5, 0.1289], ["N", 0.5, 0.8333, 0.1289], ["N", 0.5, 0.3333, 0.1289], ["N", 0.6667, 0.6667, 0.1289], ["N", 0.8333, 1.0, 0.1289], ["N", 0.6667, 0.1667, 0.1289], ["N", 0.8333, 0.5, 0.1289], ["N", 0.0, 0.8333, 0.1289], ["N", 1.0, 0.3333, 0.1289], ["Ga", 0.1667, 0.6667, 0.1721], ["Ga", 0.3333, 1.0, 0.1721], ["Ga", 0.1667, 0.1667, 0.1721], ["Ga", 0.3333, 0.5, 0.1721], ["Ga", 0.5, 0.8333, 0.1721], ["Ga", 0.5, 0.3333, 0.1721], ["Ga", 0.6667, 0.6667, 0.1721], ["Ga", 0.8333, 1.0, 0.1721], ["Ga", 0.6667, 0.1667, 0.1721], ["Ga", 0.8333, 0.5, 0.1721], ["Ga", 0.0, 0.8333, 0.1721], ["Ga", 1.0, 0.3333, 0.1721], ["N", 0.0, 0.5, 0.1863], ["N", 0.1667, 0.8333, 0.1863], ["N", 0.0, 0.0, 0.1863], ["N", 0.1667, 0.3333, 0.1863], ["N", 0.3333, 0.6667, 0.1863], ["N", 0.3333, 0.1667, 0.1863], ["N", 0.5, 0.5, 0.1863], ["N", 0.6667, 0.8333, 0.1863], ["N", 0.5, 0.0, 0.1863], ["N", 0.6667, 0.3333, 0.1863], ["N", 0.8333, 0.6667, 0.1863], ["N", 0.8333, 0.1667, 0.1863], ["Ga", 0.0, 0.5, 0.2295], ["Ga", 0.1667, 0.8333, 0.2295], ["Ga", 0.0, 0.0, 0.2295], ["Ga", 0.1667, 0.3333, 0.2295], ["Ga", 0.3333, 0.6667, 0.2295], ["Ga", 0.3333, 0.1667, 0.2295], ["Ga", 0.5, 0.5, 0.2295], ["Ga", 0.6667, 0.8333, 0.2295], ["Ga", 0.5, 0.0, 0.2295], ["Ga", 0.6667, 0.3333, 0.2295], ["Ga", 0.8333, 0.6667, 0.2295], ["Ga", 0.8333, 0.1667, 0.2295], ["N", 0.1667, 0.6667, 0.2436], ["N", 0.3333, 1.0, 0.2436], ["N", 0.1667, 0.1667, 0.2436], ["N", 0.3333, 0.5, 0.2436], ["N", 0.5, 0.8333, 0.2436], ["N", 0.5, 0.3333, 0.2436], ["N", 0.6667, 0.6667, 0.2436], ["N", 0.8333, 1.0, 0.2436], ["N", 0.6667, 0.1667, 0.2436], ["N", 0.8333, 0.5, 0.2436], ["N", 0.0, 0.8333, 0.2436], ["N", 1.0, 0.3333, 0.2436], ["H", 0.3333, 1.0, 0.2662], ["H", 0.1667, 0.1667, 0.2662], ["H", 0.3333, 0.5, 0.2662], ["H", 0.5, 0.8333, 0.2662], ["H", 0.6667, 0.6667, 0.2662], ["H", 0.6667, 0.1667, 0.2662], ["H", 0.8333, 0.5, 0.2662], ["H", 0.0, 0.8333, 0.2662], ["H", 1.0, 0.3333, 0.2662], ["O", 0.4451, 0.7589, 0.7748], ["Lu", 0.3514, 0.6182, 0.8595], ["Lu", 0.6568, 0.9119, 0.867], ["O", 0.6654, 0.806, 0.6602], ["O", 0.8162, 0.8828, 0.7098], ["O", 0.6312, 0.614, 0.7898], ["O", 0.9638, 0.5223, 0.718], ["O", 0.1597, 0.3988, 0.8886], ["O", 0.6876, 0.5058, 0.9047], ["O", 0.6391, 0.5413, 0.7052], ["O", 0.8025, 0.4189, 0.7875], ["Lu", 0.3821, 0.8755, 0.8087], ["O", 0.1302, 0.1358, 0.9045], ["Lu", 0.9559, 0.8972, 0.7463], ["O", 0.2449, 0.5816, 0.8171], ["O", 0.8668, 0.8085, 0.9014], ["O", 0.6016, 0.0901, 0.8594], ["O", 0.3295, 0.1684, 0.6581], ["O", 0.5198, 0.5055, 0.9562], ["Lu", 0.1877, 0.5034, 0.9347], ["Lu", 0.1347, 0.5086, 0.6905], ["O", 0.0453, 0.9816, 0.7898], ["O", 0.1927, 0.8414, 0.9611], ["O", 0.1335, 0.3376, 0.663], ["Al", 0.6423, 0.1435, 0.8978], ["Lu", 0.2776, 0.5327, 0.7741], ["O", 0.986, 0.9976, 0.6613], ["Lu", 0.8741, 0.6382, 0.8744], ["O", 0.7962, 0.308, 0.9003], ["Lu", 0.0932, 0.7044, 0.7488], ["O", 0.8443, 0.6662, 0.9569], ["O", 0.5232, 0.9874, 0.9629], ["O", 0.3346, 0.6769, 0.959], ["Lu", 0.2363, 0.2725, 0.741], ["O", 0.739, 0.4986, 0.8409], ["O", 0.8492, 0.7021, 0.6604], ["Al", 0.7284, 0.9531, 0.7306], ["Lu", 0.3562, 0.8609, 0.9341], ["O", 0.8204, 0.1453, 0.9591], ["O", 0.2676, 0.6957, 0.7212], ["O", 0.6652, 0.3375, 0.6628], ["O", 0.3868, 0.3314, 0.8964], ["O", 0.1748, 0.2949, 0.785], ["O", 0.8056, 0.9384, 0.8306], ["Al", 0.0958, 0.8891, 0.8145], ["O", 0.2781, 0.678, 0.9014], ["O", 0.4832, 0.2565, 0.8423], ["O", 0.0732, 0.0928, 0.7201], ["O", 0.0969, 0.8576, 0.7204], ["Lu", 0.8262, 0.5314, 0.687], ["O", 0.6166, 0.9779, 0.911], ["Al", 0.83, 0.8426, 0.6731], ["O", 0.2696, 0.0148, 0.8224], ["Lu", 0.8413, 0.4701, 0.9354], ["Lu", 0.3696, 0.043, 0.8678], ["O", 0.4665, 0.4854, 0.6595], ["O", 0.3496, 0.4185, 0.8459], ["O", 0.5088, 0.0053, 0.6581], ["Lu", 0.4603, 0.1255, 0.7525], ["O", 0.3114, 0.1766, 0.9587], ["O", 0.4874, 0.1354, 0.9085], ["Lu", 0.5162, 0.6441, 0.6924], ["Lu", 0.6435, 0.8074, 0.7974], ["Lu", 0.9688, 0.121, 0.8076], ["O", 0.8601, 0.0906, 0.8792], ["Lu", 0.9486, 0.303, 0.8732], ["O", 0.4689, 0.9925, 0.7175], ["O", 0.1664, 0.3198, 0.9576], ["O", 0.1231, 0.1677, 0.8453], ["O", 0.1877, 0.8608, 0.6607], ["O", 0.5614, 0.6754, 0.882], ["O", 0.6575, 0.3002, 0.727], ["O", 0.3358, 0.6615, 0.6636], ["O", 0.7956, 0.9605, 0.7665], ["O", 0.552, 0.0911, 0.7931], ["Lu", 0.4925, 0.3113, 0.9339], ["O", 0.5121, 0.8018, 0.8324], ["Lu", 0.1762, 0.0215, 0.6888], ["Lu", 0.9756, 0.1729, 0.6903], ["O", 0.977, 0.8182, 0.8443], ["Lu", 0.3134, 0.2405, 0.8147], ["Al", 0.2287, 0.2886, 0.878], ["O", 0.2105, 0.8955, 0.8998], ["Lu", 0.033, 0.8358, 0.9344], ["O", 0.8602, 0.6739, 0.7543], ["Al", 0.4156, 0.832, 0.7417], ["Lu", 0.9738, 0.9872, 0.8732], ["Lu", 0.8236, 0.6183, 0.8005], ["Al", 0.1539, 0.1638, 0.9436], ["O", 0.9858, 0.5128, 0.6607], ["O", 0.3108, 0.8887, 0.7636], ["O", 0.0163, 0.488, 0.9591], ["Lu", 0.6668, 0.2571, 0.8232], ["O", 0.4017, 0.4922, 0.7349], ["Lu", 0.346, 0.8467, 0.6818], ["O", 0.298, 0.8231, 0.8539], ["O", 0.9075, 0.2847, 0.8259], ["O", 0.0778, 0.3435, 0.7223], ["Lu", 0.4839, 0.3316, 0.6835], ["Al", 0.1644, 0.7247, 0.8825], ["Lu", 0.5449, 0.4581, 0.8656], ["O", 0.0604, 0.7255, 0.7983], ["O", 0.0362, 0.577, 0.8594], ["Lu", 0.5932, 0.4841, 0.7509], ["O", 0.0255, 0.0046, 0.9592], ["O", 0.7908, 0.1304, 0.7212], ["Lu", 0.0304, 0.5132, 0.8148], ["O", 0.007, 0.6478, 0.9097], ["O", 0.5573, 0.8232, 0.7222], ["O", 0.3505, 0.1871, 0.7171], ["O", 0.6742, 0.8378, 0.9583], ["O", 0.8161, 0.163, 0.6612], ["Al", 0.6761, 0.9937, 0.948], ["Lu", 0.652, 0.1509, 0.6889], ["Lu", 0.8796, 0.3518, 0.7465], ["O", 0.6645, 0.3335, 0.9603], ["O", 0.078, 0.5074, 0.7686], ["O", 0.4268, 0.2896, 0.7725], ["Lu", 0.6672, 0.676, 0.9283]]}, "definitions": "The barrier for holes is the channel's valence edge less the insulator's, and that for electrons is the insulator's conduction edge less the channel's. By our own rule, the glass's valence edge passes over one filled level for every 20 anions, which in oxides usually puts it 0.2 to 0.7 eV under the highest, and with nitrogen can put it further. Its conduction edge passes over up to as many empty levels that are spread over fewer than ten atoms.", "run_times": ["r²SCAN and HSE06 on the channel's crystal (4 atoms): 11 s on 16 vCPUs (Intel Xeon).", "melt, quench and vibrations of the glass with PET-MAD, 6 runs (100 atoms): 1,781 to 4,640 s each on 4 vCPUs (AMD EPYC).", "r²SCAN relaxation of the glass in the DFT code, 6 runs (100 atoms): 194 to 373 s each on 16 vCPUs (Intel Xeon).", "levels of the glass in the DFT code, once with HSE06 and twice with dielectric-dependent PBE0, 6 runs (100 atoms): 398 to 687 s each on 16 vCPUs (AMD EPYC, Intel Xeon).", "melt and quench of the insulator on the channel with PET-MAD, 10 runs (287 atoms): 598 to 5,746 s each on 16 vCPUs (AMD EPYC, Intel Xeon).", "r²SCAN relaxation of the stack in the DFT code, 10 runs (377 atoms): 467 to 1,659 s each on 16 vCPUs (AMD EPYC, Intel Xeon)."]}